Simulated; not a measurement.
{"formula": "BaTiO3", "space_group": "C222_1", "property": "point defect", "of": {"defect": "Sm on Ba's site", "site": ["Ba", "8c", 0.0146, 0.3343, 0.0966]}, "method": {"name": "HSE06 supercell at one k-point, with the atoms held where r²SCAN left them after a search in PBEsol, and corrected for its size, with the 4f electrons of Sm held in the core, as many as Sm³⁺ has", "program": "VASP 6.6.1, with our DFT code for the band gap and the permittivities, and pydefect 0.10.1 for the correction", "known_error": "This sort of defect wasn't checked systematically, but donors' levels deeper than 0.1 eV were 0.3 eV from measured ones on average, and anion vacancies' 0.5 eV; any level at which the 4f shell of Sm gains or loses an electron is missing, and so is any charge that needs one."}, "notes": ["Only the nearest neighbours are listed, so longer bonds may be left out.", "In such a compound of Ti, HSE06's gap may be too wide as well as too narrow, and the levels' depths err with it.", "The remaining notes are on the crystal's structure and ground state.", "The crystal lies 6 meV per atom above another structure of this formula, a measured one (COD 9016624) in space group R3m.", "A real form can lie above another if it is made at high pressure or temperature. DFT can also misrank two forms, as r²SCAN puts rutile above anatase, and hcp Co above bcc.", "The gap in r²SCAN is typically 20 to 30% too narrow, by our tests."], "caution": "Some of these results are doubtful; see the notes after them.", "structure": {"cell": {"a": 5.764, "b": 9.914, "c": 13.987}, "sites": [["Ba", "4b", 0, 0.0009, 0.25], ["Ba", "8c", 0.0146, 0.3343, 0.0966], ["Ti", "4a", 0.0271, 0, 0], ["Ti", "8c", 0.0237, 0.3314, 0.8461], ["O", "4b", 0, 0.5208, 0.25], ["O", "8c", 0.0004, 0.1644, 0.9196], ["O", "8c", 0.2244, 0.2557, 0.7532], ["O", "8c", 0.2473, 0.0822, 0.0806], ["O", "8c", 0.2489, 0.0844, 0.4191]], "relaxed_in": "r²SCAN", "starting_structure": "a calculated one from the Materials Project"}, "values": {"host_band_gap_eV": 3.6, "stable_charges": [1, 0], "further_charges_may_be_stable": true, "transition_levels": [{"charges": "+1/0", "above_valence_band_eV": 3.47, "below_conduction_band_eV": 0.14}]}, "ground_state": {"method": "r²SCAN", "program": "our DFT code", "energy_above_hull_meV_per_atom": 6, "magnetic_order": "none"}, "notes_on_the_results": {"notes": ["Charges from +1 to −1 were calculated, in a supercell of 90 atoms whose images lie 9.9 Å apart. There, at one mean-value k-point, away from Γ, VASP relaxed eleven defect structures with PBEsol, and then, with r²SCAN, the best at each charge that the defect held. A relaxation stops, often at its first step in the second functional, once it is predicted to gain under 4 meV more in the first or 8 meV in the second, and that gain is counted. One that runs out of steps may have up to 50 meV left. The size correction (after Kumagai and Oba) uses a static permittivity taken as 29 to over 200 by axis. In our DFT code's perturbation theory with r²SCAN a polar vibration is too near zero in frequency to fix the permittivity, and that vibration is taken as real and very soft. Of two sites it is on the one that is lowest at a charge of +1, by 0.19 eV in PBEsol. Its other charges were started only there, and on another site its levels may differ.", "VASP then ran HSE06 on two of the defect's structures and on the perfect cell, with the atoms held. Those are the states that were stable in r²SCAN or might become so, and the hybrid hasn't tested any other charge. The valence-band top is the perfect cell's highest level, moved by r²SCAN's step from its k-point to the true top, and the gap of 3.6 eV is HSE06's by our DFT code.", "As the Fermi level rises through the gap, the defect's charge goes from +1 to 0. (+1/0) lies 3.47 eV above the valence-band top and 0.14 eV below the conduction-band bottom. No negative state was found to be stable in the gap (but no starting structure put a second electron into the first one's distortion).", "Counting from the valence-band top, the study from r²SCAN's energies, in the same gap, has (+1/0) at 3.46 eV. That study's energy at a charge of 0 isn't plain r²SCAN's, whose self-interaction tends to spread a carrier. The trapped electron's energy is taken from its orbital, as calculated in the same structure without that carrier. Not all of that study's levels are settled.", "At a charge of +1, it has 8 O at 2.32 to 3.14 Å and 2 Ti at 3.25 to 3.48 Å, where Ba had 12 O at 2.80 to 3.03 Å and 2 Ti at 3.37 to 3.41 Å (of which 4 O are now 3.27 to 3.51 Å away), and lies 0.5 Å off the site. At a charge of 0, with one unpaired electron and 39% of the atoms' spin on one Ti, it has 7 O at 2.32 to 2.89 Å and 2 Ti at 3.25 to 3.47 Å, where Ba had 12 O at 2.80 to 3.03 Å and 2 Ti at 3.37 to 3.41 Å (of which 5 O are now 3.19 to 3.48 Å away), and lies 0.5 Å off the site.", "The 4f electrons of Sm are held in the core, so any band edge, level or trapping that they would bring is left out. At a charge of −1 the extra electrons spread widely from each of the search's usual starting structures that settled in PBEsol, whose conduction band lies too low. So four distorted starting structures were relaxed again at a k-point where that band lies 0.19 eV higher. None gave a settled structure with those electrons localised in the gap. A DX centre isn't ruled out."]}, "run_times": {"this_property": ["Our DFT code, r²SCAN single point (30 atoms, 24 k-points): 22 s on 4 vCPUs (AMD EPYC).", "Our DFT code, HSE06 single point (30 atoms, 32 k-points): 3.1 min on 16 vCPUs (AMD EPYC).", "Our DFT code, r²SCAN single point with band energies (30 atoms, 75 k-points, bands at 4 k-points): 14 s on 16 vCPUs (AMD EPYC).", "Our DFT code, r²SCAN DFPT Γ-point phonons, permittivity and Born charges with their ground state (30 atoms, 48 k-points, further k-points of its own for the field's response): 2.5 min on 16 vCPUs (AMD EPYC).", "Our DFT code, r²SCAN DFPT Γ-point phonons with their ground state (30 atoms, 192 k-points): 8.7 min on 16 vCPUs (AMD EPYC).", "pydefect, finite-size charge corrections, 18 runs: 2 to 4 s each on 4 vCPUs (Intel Xeon), summing to 55 s.", "Its runs, timed or not, include those on the perfect crystal, and the semilocal search for the defect's structures."]}}